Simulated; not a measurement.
{"formula": "Ba5Ag2Bi", "space_group": "I4/mcm", "property": "electric field gradients and quadrupole couplings", "method": {"name": "r²SCAN", "program": "dft", "known_error": "In our tests on 74 crystals, none a known magnet or with a U, 83 quadrupole couplings lay typically 10% from the measured ones, but small ones can be far off, and in four salts with nearly degenerate d orbitals Fe's Mössbauer splittings were mostly 1.6 to 3 times too large."}, "notes": ["The gradients are for atoms at rest. Vzz is the tensor's principal value of largest size. A coupling is the size of eQVzz/h, for the isotope's tabulated quadrupole moment Q (Stone, IAEA, INDC(NDS)-0833, 2021, and for Bi arXiv:2503.19488). A site's number counts its element's sites in the structure's order. The gradients are calculated with harder PAW data than usual, which can change the gradients at elements other than Bi by about a tenth.", "Spin–orbit coupling is left out, which can move the gradients at and beside Bi. In our tests it moved some heavy elements' by next to nothing, and Bi's in Bi₂Se₃ by over half.", "The remaining notes are on the crystal's structure and ground state.", "r²SCAN can give a metal moments that are too large, or that the real one lacks, and can choose the wrong order."], "caution": "Some of these results are doubtful; see the notes after them.", "values": {"sites": {"Ba1": {"Vzz_1e21_V_per_m2": -1.82, "asymmetry": 0.38, "isotope": "137Ba", "quadrupole_coupling_size_MHz": 10.4, "highest_NQR_line_MHz": 5.31}, "Ba2": {"Vzz_1e21_V_per_m2": 2.58, "asymmetry": 0.56, "isotope": "137Ba", "quadrupole_coupling_size_MHz": 14.7, "highest_NQR_line_MHz": 7.73}, "Ag": {"Vzz_1e21_V_per_m2": -5.78, "asymmetry": 0.44}, "Bi": {"Vzz_1e21_V_per_m2": -3.28, "asymmetry": 0.47, "Vzz_axis": "at right angles to c", "isotope": "209Bi", "quadrupole_coupling_size_MHz": 33.5, "highest_NQR_line_MHz": 5.48}}}, "structure": {"cell": {"a": 9.136, "c": 15.831}, "sites": [["Ba", "4c", 0, 0, 0], ["Ba", "16l", 0.166, 0.666, 0.1444], ["Ag", "8h", 0.3801, 0.8801, 0], ["Bi", "4a", 0, 0, 0.25]], "relaxed_in": "r²SCAN", "starting_structure": "a calculated one from the Alexandria database"}, "ground_state": {"method": "r²SCAN", "program": "dft", "energy_above_hull_meV_per_atom": 24, "magnetic_order": "ferromagnetic", "kind_of_order_is_decided_in_this_method": false}, "notes_on_the_results": {"notes": ["By Löwdin's projections, Bi's p orbital along the axis of Vzz holds 1.31 electrons, and the two across it 1.30 each on average. These counts move charge from anions to cations, so they compare only between sites with like neighbours, and to about 0.03 electron. In our tests an imbalance of under 0.2 electron followed the gradient poorly.", "At Ba1, Ba2 and Ag, a coarser mesh of k-points may change the gradient by up to a quarter, or by 0.04 × 10²¹ V/m² where it is small.", "The gradients are those of the magnetic state, whose order, uneven filling of the orbitals or slight distortion can give a site a gradient or an asymmetry that the structure's symmetry forbids. Where it makes a site's atoms differ, the largest is given. Vzz runs from −2.48 to +2.58 at Ba2 and from −5.78 to −5.50 at Ag. An NQR line leaves out the hyperfine field of that order, which would split it.", "The remaining notes are on the crystal's structure and ground state.", "The magnetic order is undecided, since a rougher run with opposed spins, which are slight within the atomic spheres, ended near or below parallel spins and wasn't followed up.", "A distortion to a lower symmetry strains the crystal by up to 0.7% and shifts atoms by up to 0.02 Å, which is averaged out in the structure that is given."]}, "run_times": {"this_property": ["r²SCAN single point with electric field gradients, 2 runs (16 atoms, spin-polarised, 800 eV cutoff): 4.6 min (128 k-points) and 7.9 min (7×7×7 k-mesh) on 16 vCPUs (AMD EPYC).", "r²SCAN single point (16 atoms, 128 k-points, spin-polarised): 2.7 min on 16 vCPUs (AMD EPYC).", "Together these used 4.0 vCPU-hours."]}}